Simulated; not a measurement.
{"subject": "Diffusion of one Rh adatom on hydroxylated monoclinic HfO₂(-111), with 2.3 terminal OH and 2.3 bridging OH per nm²", "series": ["Adatoms on hydroxylated monoclinic HfO₂(-111), with 2.3 terminal OH and 2.3 bridging OH per nm², in which the adatom changes"], "substrate": "The cell has Hf₃₆H₁₂O₇₈ and one adatom, in 11.87 × 12.09 Å at 114°, and is 26.8 Å high. The slab was cut from the bulk crystal, with 3 trilayers, of which the lowest is held. Water was split on it, at places that were sought with the learned potential PET-MAD and ranked in r²SCAN+rVV10. Its back has the same ending, which is held too. Its lattice constants are r²SCAN+rVV10's. A terminal OH can lean over to bridge two Hf at almost no change of energy, so an adsorbate can move it. On the like face of ZrO₂ every OH is bridging. The clean slab was relaxed in each semilocal method, also from one random shake, which found nothing lower by over 0.02 eV.", "method": {"r²SCAN+rVV10": "Plane-wave PAW in the DFT code, with a cutoff of 570 eV (the middle of a smooth one), 2 × 2 k-points centred on Γ, Gaussian smearing of 0.01 eV extrapolated to zero, and a dipole correction. Spin is collinear, with a free moment. Each site and saddle is converged to 0.03 eV/Å on DFT's own forces, and each saddle's DFT curvature along its path is negative or nearly zero, unless a doubt says otherwise. Forces had an SCF tolerance of 1e-6 eV an atom, which is looser than the default. Each energy had the default, and the program's search for lower electronic states.", "rev-vdW-DF2": "Converged in the same way in the same cell, with a cutoff of 510 eV. Its points began at r²SCAN+rVV10's, and it had no search of its own for other sites or paths.", "PBEsol": "Converged in the same way in the same cell, with a cutoff of 510 eV. Its points began at r²SCAN+rVV10's, and it had no search of its own for other sites or paths.", "HSE06+D3(BJ)": "Single points on r²SCAN+rVV10's structures, at 510 eV, with the search for lower electronic states. D3 has its published weights, under which its coefficients can jump along a path, so the barriers are HSE06's without it. Only each route's highest saddle was repeated.", "search": "The learned potential PET-MAD-S v1.6.0, corrected to this case's 274 r²SCAN+rVV10 points, proposed the structures. From 30 unlike places it found 35 sites and traced 76 paths between sites. Exchange with the surface's atoms isn't covered. Every energy here is DFT's, but which sites a saddle joins, and the stability of each point in other directions, rest on that corrected potential. Two uncorrected potentials also relaxed starts on and between the surface's caps. DFT tried 4 proposals of theirs, which gave no site under the lowest until then. Routes that stop at a minimum beneath the surface weren't sought.", "left_out": "The energies have no zero-point or thermal part, and no spin–orbit coupling. The cell is neutral, and the surface has no defects but those named."}, "known_errors": ["Against 87 measured barriers on flat faces, mostly of metals, r²SCAN+rVV10's median error is 26% (0.08 eV), more often too high than too low, which misses our mark of 20%. Between cases that share an adatom or a substrate and differ by over 0.1 eV, it has the right order in 169 of 186 pairs, with a mean error of 47% of the mean difference. The measurements have errors too, and those of different laboratories sometimes differ severalfold. Only 9 of them aren't on metals (Ge(001), Si(001), TiO2(110), graphene), and there the median error is 31% (0.09 eV), or 26% in PBEsol.", "Against 26 measured adsorption energies of metal atoms, nearly all on metals, r²SCAN+rVV10's median error is 26% (0.53 eV; always guessing the measured median gives 15%), and it binds too strongly in 21. That misses our mark of 10%.", "A harder search from other starts, begun on another potential, was made for 19 random cases of this sort (4 slower ones, on the less symmetric faces above all, had not ended, and may do worse). It changed 1 of 18 barriers by over 0.03 eV (+0.12 eV), and 3 more had a value in only one of the searches. Rearranged structures are only met by chance, and it met one over 0.1 eV below the usual search's lowest in 4 of those cases. In one its lowest site was 0.1 eV (3%) lower.", "Thicker or wider slabs of this sort weren't tried with an adatom."], "meanings": "An adsorption energy is from the clean slab and the free atom, and is negative where the atom binds. A barrier for hopping is the highest saddle on the lowest route that was found from the adatom's lowest site to a copy of it, less that site's energy. A structure counts as rearranged, and not as a site, if an atom of the slab has left its place, or if the adatom lies over 2 Å below where it would touch the slab from above (by covalent radii). The capping O isn't counted in that height, so a site may lie between the caps or under them. At a site no such O has come off the slab. Hydrogen isn't counted in that height, and at a site the hydrogens may have turned, and one may have left its atom, by up to 4.2 Å.", "doubts": ["Some of these results are doubtful; see the notes after them."], "energies_eV": {"barrier for hopping, in the easiest direction": {"r²SCAN+rVV10": 1.042, "rev-vdW-DF2": 1.056, "PBEsol": 1.14, "HSE06": 0.911}, "barrier for hopping, in any other direction": {"r²SCAN+rVV10": 1.108, "rev-vdW-DF2": 1.121, "PBEsol": 1.337, "HSE06": 0.938}, "adsorption energy at the search's lowest site, which is only metastable": {"r²SCAN+rVV10": -2.888, "rev-vdW-DF2": -3.068, "PBEsol": -3.436, "HSE06+D3(BJ)": -2.559}, "adsorption energy in a structure with a surface bond to H opened": {"r²SCAN+rVV10": -3.028, "rev-vdW-DF2": -3.153, "PBEsol": -3.553}}, "agreement_between_methods": ["The barrier for hopping spans 0.229 eV among these 4 methods, or 22% of their mean size.", "The adsorption energy spans 0.877 eV among these 4 methods, or 29% of their mean size.", "The adsorption energy in a structure with a surface bond to H opened spans 0.525 eV among these 3 methods, or 16% of their mean size.", "In HSE06 the saddle that is given here for another direction is the lower one, so there it gives the easiest direction's barrier.", "They agree on the sign of each energy that more than one of them gives."], "rates_per_second": {"about": "At 25, 100, 250 and 400 °C, for crossing one copy of that saddle from the site that its barrier counts from, by transition-state theory with no tunnelling or recrossing. Every method takes r²SCAN+rVV10's prefactors, which treat the adatom alone, on a held slab, as a quantum harmonic oscillator. The prefactors haven't been checked against measurements, and an error of 0.1 eV in a barrier changes a rate 49-fold at 25 °C and 5.6-fold at 400 °C.", "hopping, in the easiest direction": {"prefactor": "1.1e13, 1.1e13, 1.0e13, 1.0e13 (from vibrations of 3.3, 4.9 and 6.5 THz at the site, and 2.0 and 5.1 THz across the saddle)", "r²SCAN+rVV10": "2.6e-5, 8.9e-2, 9.5e2, 1.6e5", "rev-vdW-DF2": "1.5e-5, 5.7e-2, 6.9e2, 1.3e5", "PBEsol": "5.7e-7, 4.2e-3, 1.1e2, 3.0e4", "HSE06": "4.3e-3, 5.2e0, 1.7e4, 1.6e6", "fastest_over_slowest": "7.4e3, 1.2e3, 1.6e2, 52"}, "hopping, in any other direction": {"prefactor": "7.8e12, 7.7e12, 7.5e12, 7.5e12 (from vibrations of 3.3, 4.9 and 6.5 THz at the site, and 3.3 and 4.3 THz across the saddle)", "r²SCAN+rVV10": "1.5e-6, 8.3e-3, 1.6e2, 3.8e4", "rev-vdW-DF2": "8.8e-7, 5.6e-3, 1.2e2, 3.0e4", "PBEsol": "2.0e-10, 6.7e-6, 1.0e0, 7.3e2", "HSE06": "1.1e-3, 1.6e0, 6.9e3, 7.1e5", "fastest_over_slowest": "5.6e6, 2.4e5, 7.0e3, 9.7e2"}}, "routes_in_r²SCAN+rVV10": {"barrier for hopping, in the easiest direction": "On the corrected potential the route has 7 moves, of 0.0, 2.0, 3.2, 0.1, 1.9, 0.1 and 0.1 Å, and advances by (5.6, -3.7) Å. A move of under 0.3 Å is the surface's own rearrangement, such as a dimer's flip.", "barrier for hopping, in any other direction": "On the corrected potential the route has 7 moves, of 0.1, 2.9, 0.1, 2.8, 1.9, 0.1 and 0.1 Å, and advances by (6.3, 3.7) Å. A move of under 0.3 Å is the surface's own rearrangement, such as a dimer's flip."}, "sites_and_saddles_in_r²SCAN+rVV10": {"lowest site": {"nearest_neighbours_A": "2 O at 2.05, 1 H at 2.57, 1 Hf at 2.58, 1 Hf at 2.96", "height_over_the_clean_slab's_outermost_atom_A": -0.37, "most_displaced_atom_of_the_slab_but_any_H_that_keeps_its_bond": "O, by 1.10 Å, with its neighbours 1 H at 0.96, 1 Rh at 2.05, 1 Hf at 2.14 Å", "adatom's_Bader_charge_e": 0.1, "adatom's_Hirshfeld_moment_muB": 0.92, "cell's_moment_muB": 1.0, "highest_filled_and_lowest_empty_level_at_the_sampled_k_points_from_the_vacuum_eV": {"r²SCAN+rVV10": [-4.74, -3.35], "HSE06+D3(BJ)": [-5.38, -2.4]}, "atoms_around_the_adatom_A": "Rh 0.00 0.00 0.00; O 0.59 1.57 -1.17; O -1.15 -1.70 0.00; H -2.00 -1.55 0.42; Hf 1.76 -0.62 -1.78; Hf -1.12 1.35 -2.38; O 0.03 -0.44 -3.02; O 0.82 -2.57 -1.62; Hf -1.19 -2.03 -2.11; O -2.39 -0.24 -2.13; O -2.23 2.33 -0.79; H -1.69 3.08 -0.39; O 2.94 1.04 -2.10; O 3.50 -1.38 -0.81; Hf 1.90 2.89 -2.10; H 3.99 -0.63 -0.39"}, "saddle of the hop in the easiest direction": {"energy_over_the_lowest_site_eV": 1.042, "nearest_neighbours_A": "1 O at 2.06, 1 H at 2.46, 1 O at 2.53, 1 Hf at 2.73, 1 O at 2.87, 1 Hf at 3.19", "height_over_the_clean_slab's_outermost_atom_A": -0.21, "most_displaced_atom_of_the_slab_but_any_H_that_keeps_its_bond": "O, by 0.11 Å", "adatom's_Bader_charge_e": 0.09, "adatom's_Hirshfeld_moment_muB": 0.96, "cell's_moment_muB": 1.0, "highest_filled_and_lowest_empty_level_at_the_sampled_k_points_from_the_vacuum_eV": {"r²SCAN+rVV10": [-4.46, -2.97], "HSE06+D3(BJ)": [-5.03, -2.38]}, "adatom's_rough_share_of_the_motion_along_the_path": 0.77, "atoms_around_the_adatom_A": "Rh 0.00 0.00 0.00; O -0.90 0.55 -1.77; H -2.43 0.34 0.20; O 1.73 1.57 -0.96; Hf -0.45 -1.59 -2.17; O 1.59 -0.98 -2.17; Hf 0.06 2.45 -2.04; O -3.21 0.29 -0.36; H 2.25 2.31 -0.53; O -1.69 -3.15 -1.47; Hf -2.99 0.87 -2.30; Hf 2.81 0.60 -2.60; O 1.07 1.51 -3.50; O -2.51 -1.11 -2.95; O 2.37 -3.37 -0.34; O 0.66 -3.37 -2.32"}, "saddle of the hop in another direction": {"energy_over_the_lowest_site_eV": 1.108, "nearest_neighbours_A": "1 O at 2.15, 1 Hf at 2.56", "height_over_the_clean_slab's_outermost_atom_A": 0.03, "most_displaced_atom_of_the_slab_but_any_H_that_keeps_its_bond": "O, by 0.42 Å", "adatom's_Bader_charge_e": 0.14, "adatom's_Hirshfeld_moment_muB": 1.02, "cell's_moment_muB": 1.0, "highest_filled_and_lowest_empty_level_at_the_sampled_k_points_from_the_vacuum_eV": {"r²SCAN+rVV10": [-4.56, -3.11], "HSE06+D3(BJ)": [-5.27, -2.55]}, "adatom's_rough_share_of_the_motion_along_the_path": 0.93, "atoms_around_the_adatom_A": "Rh 0.00 0.00 0.00; O 1.74 -1.14 -0.55; Hf -0.85 0.38 -2.38; H 2.46 -1.07 0.08; O 1.18 0.97 -2.45; O -2.10 -1.25 -1.70; O 0.26 -1.48 -2.66; O -1.30 2.46 -1.88; H 1.16 -3.08 -0.77; Hf 2.23 -0.88 -2.61; H -2.87 2.17 -0.02; Hf -1.01 -3.04 -2.30; O 1.34 3.54 -1.22; O 0.67 -3.80 -1.20"}, "other site 1": {"energy_over_the_lowest_site_eV": 0.035, "nearest_neighbours_A": "2 O at 2.04, 1 H at 2.48, 1 Hf at 2.66, 1 Hf at 2.85, 1 O at 3.04, 1 O at 3.08, 1 Hf at 3.11", "height_over_the_clean_slab's_outermost_atom_A": -0.41, "most_displaced_atom_of_the_slab_but_any_H_that_keeps_its_bond": "O, by 1.06 Å, with its neighbours 1 H at 0.97, 1 Rh at 2.04, 1 Hf at 2.15 Å", "adatom's_Bader_charge_e": 0.09, "adatom's_Hirshfeld_moment_muB": 0.91, "cell's_moment_muB": 1.0, "highest_filled_and_lowest_empty_level_at_the_sampled_k_points_from_the_vacuum_eV": {"r²SCAN+rVV10": [-4.7, -3.42]}, "atoms_around_the_adatom_A": "Rh 0.00 0.00 0.00; O 0.83 1.43 -1.20; O -1.01 -1.78 0.05; H -0.38 -2.42 0.41; Hf 1.92 -0.63 -1.73; Hf -0.96 1.30 -2.35; O 0.19 -0.50 -3.00; O -2.23 -0.29 -2.11; Hf -1.04 -2.06 -2.08; O -2.04 2.31 -0.76; O 0.98 -2.61 -1.55; H -1.51 3.06 -0.37; O 3.14 0.99 -2.09; O 3.65 -1.40 -0.77; Hf 2.10 2.84 -2.08"}, "other site 2": {"energy_over_the_lowest_site_eV": 0.513, "nearest_neighbours_A": "1 O at 2.10, 1 O at 2.22, 1 O at 2.23, 1 H at 2.59, 1 Hf at 2.65, 1 Hf at 2.79, 1 Hf at 2.99", "height_over_the_clean_slab's_outermost_atom_A": -0.73, "most_displaced_atom_of_the_slab_but_any_H_that_keeps_its_bond": "O, by 1.29 Å, with its neighbours 1 H at 0.96, 1 Hf at 2.01 Å", "adatom's_Bader_charge_e": 0.06, "adatom's_Hirshfeld_moment_muB": 0.91, "cell's_moment_muB": 1.0, "highest_filled_and_lowest_empty_level_at_the_sampled_k_points_from_the_vacuum_eV": {"r²SCAN+rVV10": [-4.28, -2.23]}, "atoms_around_the_adatom_A": "Rh 0.00 0.00 0.00; O 0.50 -2.01 0.34; O -0.36 -0.24 -2.18; O -0.19 2.17 -0.46; H 1.32 -2.06 0.84; Hf 0.96 1.38 -2.05; Hf 0.80 -2.02 -1.76; Hf -2.30 -0.82 -1.72; O -2.72 1.17 -1.26; O 2.79 1.36 -1.00; O -1.14 -2.65 -1.67; O 2.10 -0.50 -2.66; H 0.69 3.45 0.10; Hf -1.74 3.09 -1.49; O -0.72 2.39 -3.02; O 2.87 -2.46 -1.09; Hf 3.82 -0.53 -1.50"}, "other site 3": {"energy_over_the_lowest_site_eV": 0.574, "nearest_neighbours_A": "1 O at 1.99, 1 O at 2.11, 1 H at 2.48, 1 Hf at 2.54, 1 Hf at 2.81", "height_over_the_clean_slab's_outermost_atom_A": -0.56, "most_displaced_atom_of_the_slab_but_any_H_that_keeps_its_bond": "O, by 1.00 Å, with its neighbours 1 Rh at 1.99, 1 Hf at 2.08, 1 Hf at 2.16 Å", "adatom's_Bader_charge_e": 0.16, "adatom's_Hirshfeld_moment_muB": 0.92, "cell's_moment_muB": 1.0, "highest_filled_and_lowest_empty_level_at_the_sampled_k_points_from_the_vacuum_eV": {"r²SCAN+rVV10": [-4.97, -3.41]}, "atoms_around_the_adatom_A": "Rh 0.00 0.00 0.00; O -0.07 -1.89 -0.64; O -0.89 1.91 -0.01; H -1.77 1.70 0.32; Hf 1.61 0.63 -1.87; Hf -1.44 -1.13 -2.14; O -0.52 0.85 -2.66; O -2.81 -0.21 -0.48; O 1.12 2.60 -1.40; H -3.11 -0.99 0.00; O 2.46 -1.33 -1.86; Hf -0.95 2.82 -1.95; Hf 1.36 -3.07 -1.57; O 3.59 1.03 -1.66; O -0.39 -2.92 -2.84; O -2.93 2.25 -1.80"}, "structure with a surface bond to H opened": {"found": "Apart from the search, by a relaxation that began with the atom inside such a bond. Here one O–H bond has gone from 0.99 to 2.64 Å, with that H 1.55 Å from the adatom. Any other method relaxed this structure.", "nearest_neighbours_A": "1 H at 1.55, 1 O at 1.98, 1 O at 2.00, 1 O at 2.25, 1 H at 2.47, 1 Hf at 2.80, 1 Hf at 3.00", "height_over_the_clean_slab's_outermost_atom_A": -0.37, "most_displaced_atom_of_the_slab_but_any_H_that_keeps_its_bond": "H, by 1.78 Å, with its neighbours 1 Rh at 1.55 Å", "adatom's_Hirshfeld_moment_muB": 0.84, "atoms_around_the_adatom_A": "Rh 0.00 0.00 0.00; H 0.78 -0.65 1.17; O -0.59 -1.70 -0.82; O 1.00 1.74 0.02; O -0.88 0.82 -1.90; H 1.83 1.59 0.48; Hf 1.11 1.39 -2.16; Hf -2.21 -0.85 -1.83; O 1.49 -0.59 -2.83; Hf 0.50 -2.57 -2.36; O 3.11 0.97 -1.51; O -3.29 1.06 -1.36; O 2.32 -2.62 -1.35; O -0.06 3.21 -2.10; O -1.20 -1.63 -3.35; Hf -2.06 2.63 -2.09"}}, "clean_surface": {"band_edges_on_a_Γ_centred_2x2_mesh_from_the_vacuum_eV": {"r²SCAN+rVV10": [-7.01, -2.15], "HSE06+D3(BJ)": [-7.74, -1.76]}, "the_same_at_the_k_points_of_the_adatom's_runs,_which_can_miss_the_edges": {"r²SCAN+rVV10": [-7.01, -2.15], "HSE06+D3(BJ)": [-7.74, -1.76]}}, "free_atom": {"moment_muB": {"r²SCAN+rVV10": 3.0, "rev-vdW-DF2": 3.0, "PBEsol": 3.0, "HSE06+D3(BJ)": 3.0}}, "notes_on_the_results": {"doubts": ["The search's lowest site opens no bond of the surface's caps. A separate start, with the atom inside one of the surface's bonds to H, ended with one O–H bond open, 0.14 eV lower in r²SCAN+rVV10. So any barriers are those of a metastable adatom, and the barrier to that reaction wasn't calculated.", "The search in r²SCAN+rVV10 ended with a site or path that DFT hadn't converged and that might change a barrier.", "The search in r²SCAN+rVV10 stopped at its limit of paths or time, with rival routes untraced, so a barrier may be too high, and the direction that is called the easiest is only the easiest that was found.", "r²SCAN+rVV10 converged on a lower saddle than the one given, which the search's last paths don't include, so it may have missed a lower route."]}, "run_times": ["r²SCAN+rVV10 relaxation of a clean slab (126 atoms): 863 s on 16 vCPUs (AMD EPYC).", "search for sites and paths on the learned potential PET-MAD-S v1.6.0 (127 atoms): 17,324 s on 16 vCPUs (Intel Xeon).", "r²SCAN+rVV10 single points that steer the search in the DFT code, 22 runs (127 atoms): 489 to 1,847 s each on 16 vCPUs (AMD EPYC, AMD EPYC 9755, Intel Xeon).", "search for sites and paths on the learned potential PET-MAD-S v1.6.0, corrected to the DFT points so far, 8 runs (127 atoms): 11,868 to 22,752 s each on 16 vCPUs (AMD EPYC, Intel Xeon).", "r²SCAN+rVV10 points that settle a minimum, and its search for lower states, in the DFT code (127 atoms): 4,079 s on 16 vCPUs (Intel Xeon).", "r²SCAN+rVV10 points that settle a saddle, and its search for lower states, in the DFT code, 6 runs (127 atoms): 456 to 3,299 s each on 16 vCPUs (AMD EPYC, Intel Xeon).", "r²SCAN+rVV10 single points that steer the search in the DFT code, 42 runs (127 atoms): 18 to 56 s each on one H100.", "r²SCAN+rVV10 points that settle a minimum, and its search for lower states, in the DFT code, 10 runs (127 atoms): 77 to 150 s each on one H100.", "r²SCAN+rVV10 points that settle a saddle, and its search for lower states, in the DFT code, 13 runs (127 atoms): 66 to 150 s each on one H100.", "search for sites between the caps, on the learned potential PET-MAD-S v1.6.0 (127 atoms): 323 s on 16 vCPUs (AMD EPYC).", "search for sites between the caps, on the learned potential PET-OMat-S v1.0.0 (127 atoms): 190 s on 16 vCPUs (AMD EPYC).", "r²SCAN+rVV10 single point of a clean slab, with the search for lower states, in the DFT code (126 atoms): 484 s on 16 vCPUs (AMD EPYC).", "r²SCAN+rVV10 states of a free atom in the DFT code (1 atoms): 56 s on 8 vCPUs (AMD EPYC).", "r²SCAN+rVV10 single point of a clean slab, for its band edges, in the DFT code (126 atoms): 13 s on one H100.", "rev-vdW-DF2 relaxation of a clean slab, 2 runs (126 atoms): 15 to 28 s each on one H100.", "rev-vdW-DF2 points that settle a minimum, and its search for lower states, in the DFT code, 3 runs (127 atoms): 57 to 63 s each on one H100.", "PBEsol relaxation of a clean slab, 2 runs (126 atoms): 20 to 24 s each on one H100.", "PBEsol points that settle a minimum, and its search for lower states, in the DFT code, 3 runs (127 atoms): 68 to 75 s each on one H100.", "r²SCAN+rVV10 single points for the adatom's vibrations in the DFT code, 3 runs (127 atoms): 43 to 60 s each on one H100.", "rev-vdW-DF2 single point of a clean slab, with the search for lower states, in the DFT code (126 atoms): 16 s on one H100.", "rev-vdW-DF2 states of a free atom in the DFT code (1 atoms): 38 s on 8 vCPUs (AMD EPYC).", "rev-vdW-DF2 points that settle a saddle, and its search for lower states, in the DFT code, 3 runs (127 atoms): 57 to 64 s each on one H100.", "PBEsol single point of a clean slab, with the search for lower states, in the DFT code (126 atoms): 23 s on one H100.", "PBEsol states of a free atom in the DFT code (1 atoms): 18 s on 8 vCPUs (AMD EPYC).", "PBEsol points that settle a saddle, and its search for lower states, in the DFT code, 3 runs (127 atoms): 61 to 78 s each on one H100.", "HSE06+D3(BJ) single point of a clean slab, with the search for lower states, in the DFT code (126 atoms): 91 s on one H100.", "HSE06+D3(BJ) states of a free atom in the DFT code (1 atoms): 57 s on 8 vCPUs (AMD EPYC).", "HSE06+D3(BJ) single point of a clean slab, for its band edges, in the DFT code (126 atoms): 14 s on one H100.", "HSE06+D3(BJ) single points, with the search for lower states, in the DFT code (127 atoms): 315 s on one H100."]}